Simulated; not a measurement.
{"film": "amorphous In–Ga–Zn oxide (In:Ga:Zn = 3:1:1)", "defect": "one H in an oxygen vacancy", "method": "Plane-wave PAW DFT in VASP 6.6.1, with the potentials In_d, Ga_d_GW, Zn, O and H, at 450 eV, in a periodic amorphous cell of about 72 metal atoms, made self-consistent at the one k-point (¼, ¼, ¼). Each run begins with a rough one in PBEsol, which in a charged cell gives a BRMIX warning, as it starts from neutral atoms. Every run is a single point at a structure that r²SCAN relaxed in our DFT code, in a cell that a learned potential had quenched. A defect's structure is a minimum from a search about one site. It needn't be the lowest there, nor its charge the stable one. The cell has one defect for about 100 O, and a uniform background cancels any charge. Its O are matched to the perfect film's by the least movement, which also names any vacant site, and a distance from the defect is from the nearest of that site and its H. r²SCAN and LAK are meta-GGAs, and HSE06 is a screened hybrid. A quadrupole coupling, as NMR sees it, is C_Q = eQV_zz/h, where V_zz is the largest principal value in size of the electric field gradient at the nucleus, with the atoms at rest and no spin. η is that tensor's asymmetry, from 0 to 1, and near 1 the sign of C_Q means little. Q is 2.85783 for ²H, −25.58 for ¹⁷O, 772 for ¹¹⁵In, 107 for ⁷¹Ga and 122 for ⁶⁷Zn, in mb (Pyykkö, Mol. Phys. 116, 1328, 2018), the last good to 8%. The cores are frozen, so their polarisation is left out. The atoms described are any H, any hydroxyl's O, the nearest metal to any H on metal and, where electrons are trapped, the nearby metal or pair of metals whose spheres gain most s electrons in r²SCAN. Beside an H, those must also match the metals that hold the electrons in our DFT code. If that leaves no O or no metal, the most changed one is added, which is that within 4 Å whose 1s level the defect moves most, up or down. In, Ga and Zn count as bonded to O within 2.65, 2.35 and 2.5 Å, and to H within 2.45, 2.2 and 2.25, and H to O within 1.3.", "film's_making": "The film is modelled by 8 cubic, periodic and stoichiometric cells of 168 atoms, with no surface and no hydrogen of their own. A learned potential cooled each from a melt, at 10 K/ps from 1,900 to 700 K, at no pressure. r²SCAN relaxed the cells to zero pressure, though a cube keeps a shear stress of about 1 GPa, and aged them: it put a vacancy (neutral, and +2) or a proton at each O, or a hydride beside each metal atom, relaxed, undid that and relaxed again, and kept any form that was over 0.04 eV lower with no O–O or metal–metal bond. A wider search can still find lower ones. A sputtered or ALD film isn't made so, and its structure may differ.", "known_errors": "Against PySCF's r²SCAN with all electrons in 11 small molecules, the gradients at In, Ga and Zn were on average 10 to 12% too small with the usual potentials, and 2 to 4% with semicore ones, which free the next s and p shells. With either they were about 4% too small at O, and 3% too large at H. In four cells of amorphous InGaZnO₄, semicore potentials raised In's by 10%, Ga's by 9% and Zn's by 4%. No value here is corrected for that. In five defects' cells with the usual potentials, a cutoff of 600 eV or four k-points moved an element's in r²SCAN by under 1% on average. No larger cell was tried, and no second code has repeated a film.", "lab_check": "Against seven measured couplings of Zn, Ga and O in crystalline oxides and hydroxides, r²SCAN's median miss was 20%, which misses our bar of 15%, LAK's 20% and HSE06's 18%. r²SCAN's were 20 to 26% too small at three Ga, 43% at the one Zn, and up to 17% too large at three O. With semicore potentials, which we tried afterwards, its median miss was 18%. We found none at In or H, or in a film.", "series": "Quadrupole couplings: single H atoms in oxygen vacancies in amorphous In–Ga–Zn oxide (In:Ga:Zn = 3:1:1)", "cell": {"name": "cell 2, site 106", "atoms_with_no_defect": "In42 Ga14 Zn14 O98", "side_Å": 12.91, "film's_density_g/cm³": 6.27}, "charge": "−1", "hydrogen_is": "H on metal", "metals_about_the_vacant_site_in_the_perfect_film": "In3", "atoms_within_4_Å_of_the_defect_or_described_below,_by_their_numbers_in_this_cell,_xyz_in_Å": "the vacant site: 1.18 -1.26 -2.18; H 167: 0.00 0.00 0.00; In 13: -0.10 -2.02 -2.76; In 29: 1.92 -2.11 -0.75; In 17: -1.39 1.08 -0.60; Ga 53: 1.42 1.46 0.17; In 37: -0.64 -0.74 1.87; In 33: 1.29 0.83 -3.09; O 154: 0.53 1.42 1.79; O 98: 0.49 1.80 -1.48; O 71: 0.19 -2.32 0.62; O 110: 2.46 -0.05 0.22; O 145: -2.35 -0.28 0.73; O 153: -0.60 -0.22 -3.86; O 94: -1.86 -0.93 -1.82; O 164: 0.91 -2.77 -4.54; O 83: 2.45 -0.12 -4.43; O 99: 3.91 -1.72 -1.53; O 163: 2.54 -4.08 -1.65; In 9: 4.15 -0.66 -3.35; O 162: 3.39 1.13 -2.20; O 142: -1.44 3.02 0.63; O 119: -0.75 -4.19 -2.21; O 111: 1.11 -1.46 3.05; Ga 44: -3.00 -1.88 -0.65; Zn 63: -0.61 -3.82 -0.32; In 31: 2.85 -0.77 2.18; In 35: 2.41 -4.13 -4.15; Ga 45: -0.15 3.07 2.18; O 102: -2.29 1.85 -2.38; O 166: 2.08 3.16 -0.01; O 86: 3.89 -2.45 -4.77", "about_this_form": ["In r²SCAN this form's highest filled level lies over the conduction edge or within 0.3 eV of it, so in a larger cell the band may take its electrons.", "Its H is bonded as at charge +1, and metals nearby trap the two further electrons. Except in Ga-rich films with no In, such forms nearly always lie over their site's form at +1 in HSE06, even with the Fermi level at the conduction edge."], "nuclei": [{"nucleus": "²H of atom 167", "is": "an H on metal", "neighbours_(and_how_many_O_each_metal_has)": "In at 1.86 Å (5 O), Ga at 2.04 Å (4 O), In at 2.11 Å (6 O); nearest O at 2.35 and 2.38 Å", "C_Q_MHz": {"r²SCAN": -0.027, "LAK": 0.028, "HSE06": -0.028}, "η": {"r²SCAN": 0.99, "LAK": 0.99, "HSE06": 0.98}}, {"nucleus": "¹⁷O of atom 154", "is": "the most changed O within 4 Å", "neighbours_(and_how_many_O_each_metal_has)": "Ga at 1.82 Å (5 O), Ga at 1.85 Å (4 O), In at 2.47 Å (6 O)", "from_the_defect_Å": 2.35, "in_the_perfect_film": "Ga at 1.87 Å (4 O), Ga at 1.90 Å (5 O), In at 2.36 Å (6 O), In at 2.56 Å (5 O)", "moved_from_there_Å": 0.43, "in_the_perfect_film_in_r²SCAN": {"C_Q_MHz": 4.43, "η": 0.58}, "C_Q_MHz": {"r²SCAN": 5.35, "LAK": 5.04, "HSE06": 5.55}, "η": {"r²SCAN": 0.23, "LAK": 0.22, "HSE06": 0.23}}, {"nucleus": "¹¹⁵In of atom 17", "is": "the nearest metal to an H on metal", "neighbours": "O at 2.13, 2.13, 2.20, 2.30 and 2.40 Å; H at 1.86 Å; nearest metal Ga at 2.93 Å", "from_the_defect_Å": 1.86, "in_the_perfect_film": "O at 2.03, 2.08, 2.13, 2.17 and 2.56 Å; nearest metal Ga at 3.05 Å", "moved_from_there_Å": 0.33, "in_the_perfect_film_in_r²SCAN": {"C_Q_MHz": -271, "η": 0.24}, "C_Q_MHz": {"r²SCAN": 235, "LAK": 235, "HSE06": 246}, "η": {"r²SCAN": 0.86, "LAK": 0.86, "HSE06": 0.86}}, {"nucleus": "¹¹⁵In of atom 13", "is": "a metal with a share of the trapped electrons", "neighbours": "O at 2.16, 2.17, 2.28 and 2.33 Å; nearest metal In at 2.86 Å", "from_the_defect_Å": 1.6, "in_the_perfect_film": "O at 2.06, 2.13, 2.15, 2.19, 2.20 and 2.31 Å; nearest metal Ga at 3.02 Å", "moved_from_there_Å": 0.49, "s_electrons_gained_in_r²SCAN": 0.14, "in_the_perfect_film_in_r²SCAN": {"C_Q_MHz": 83, "η": 0.63}, "C_Q_MHz": {"r²SCAN": 161, "LAK": -164, "HSE06": 169}, "η": {"r²SCAN": 0.87, "LAK": 0.98, "HSE06": 0.9}}, {"nucleus": "¹¹⁵In of atom 29", "is": "a metal with a share of the trapped electrons", "neighbours": "O at 2.17, 2.22, 2.26, 2.29 and 2.34 Å; nearest metal In at 2.86 Å", "from_the_defect_Å": 1.82, "in_the_perfect_film": "O at 2.03, 2.15, 2.18, 2.21, 2.22 and 2.29 Å; nearest metal Zn at 3.10 Å", "moved_from_there_Å": 0.23, "s_electrons_gained_in_r²SCAN": 0.08, "in_the_perfect_film_in_r²SCAN": {"C_Q_MHz": 193, "η": 0.28}, "C_Q_MHz": {"r²SCAN": 181, "LAK": 187, "HSE06": 192}, "η": {"r²SCAN": 0.54, "LAK": 0.49, "HSE06": 0.52}}], "other_atoms_within_4_Å": {"columns": "the atom (and its neighbours), its distance from the defect in Å, C_Q in MHz in the perfect film in r²SCAN, the same here in r²SCAN, LAK and HSE06, and η here in r²SCAN", "rows": ["Ga 53 (4 O and 1 H, was 4 O) 2.04 -20.5 16.5 16.5 17.1 0.65", "In 37 (6 O and 1 H, was 6 O) 2.11 207 199 199 207 0.60", "In 33 (5 O, was 6 O) 2.28 269 -366 -365 -388 0.78", "O 98 (In2GaZn) 2.38 2.74 -2.54 -2.41 -2.72 0.54", "O 71 (In2Zn2) 2.41 -3.31 2.44 2.28 2.53 0.90", "O 110 (In3Ga) 2.47 -3.19 -2.13 -2.09 -2.18 0.14", "O 145 (In2GaZn, was In2Zn) 2.47 4.29 -2.75 -2.58 -2.85 0.71", "O 153 (In3Ga) 2.66 2.02 2.52 2.33 2.65 0.52", "O 94 (In2Ga2, was InGa2) 2.76 3.75 2.86 2.72 2.94 0.87", "O 164 (In2Ga) 2.81 -3.51 4.00 3.70 4.19 0.79", "O 83 (In3) 2.82 3.58 4.66 4.22 4.99 0.80", "O 99 (In4) 2.84 2.94 2.11 2.03 2.28 0.49", "O 163 (In4) 3.18 1.31 1.68 1.60 1.73 0.24", "In 9 (6 O) 3.25 181 185 183 195 0.56", "O 162 (In3Zn) 3.26 1.69 2.39 2.26 2.45 0.14", "O 142 (InGaZn2) 3.40 -2.32 2.32 2.21 2.42 0.74", "O 119 (In3Zn) 3.50 3.57 3.26 3.05 3.45 0.49", "O 111 (In2GaZn) 3.56 2.94 2.86 2.71 2.95 0.97", "Ga 44 (5 O, was 4 O) 3.60 -13.6 -8.1 -8.3 -8.3 0.66", "Zn 63 (4 O) 3.64 22.0 24.2 24.5 24.4 0.65", "In 31 (5 O) 3.67 302 295 291 313 0.36", "In 35 (6 O) 3.69 -288 -273 -272 -289 0.29", "Ga 45 (5 O) 3.77 -16.3 -25.1 -25.2 -26.1 0.62", "O 102 (In2GaZn) 3.78 1.66 1.81 1.69 1.90 0.51", "O 166 (InGaZn) 3.79 4.04 4.21 3.92 4.37 0.66", "O 86 (In4) 3.93 2.40 2.68 2.61 2.71 0.42"]}, "run_times": ["r²SCAN ground state, with core levels and field gradients, in VASP, 2 runs (168 atoms): 481 to 664 s each on 16 vCPUs (AMD EPYC, Intel Xeon).", "LAK ground state, with core levels and field gradients, in VASP (168 atoms): 945 s on 16 vCPUs (AMD EPYC).", "HSE06 ground state, with core levels and field gradients, in VASP (168 atoms): 4,068 s on 16 vCPUs (Intel Xeon)."]}